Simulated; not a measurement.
{"formula": "CuMnNbS4", "space_group": "Imma", "property": "magnetocrystalline anisotropy and orbital moments", "method": {"name": "r²SCAN with spin–orbit coupling, in the projected form, by second variation, summed by tetrahedra, without the spins' canting", "program": "dft", "known_error": "On 20 ferromagnetic metals in our tests, given their measured structures and orders, it had the measured easy direction for 16 and the anisotropy constant within a factor of two for 10, but another order can reverse its sign. r²SCAN has no unique form for spins that can tilt. On 60 random magnets with small cells, in the DFT code but with smearing, older PAW data and coarser k-meshes, the spin–orbit part in its multicollinear form, which we trust less, differed from the projected form's by a median of 21%, and had the other sign for 6."}, "notes": ["These values belong to the calculated collinear order, which may well not be the real one, and another order would have others.", "The anisotropy is for 0 K, and includes the dipolar energy. We haven't tested the orbital moments against measurements.", "The remaining notes are on the crystal's structure and ground state.", "Without a U, r²SCAN can turn an insulating sulfide or selenide with moments into a metal, as r²SCAN did GaV₄S₈ in our tests, though most such metals had no gap in HSE06 either.", "r²SCAN can give a metal moments that are too large, or that the real one lacks, and can choose the wrong order."], "caution": "Some of these results are doubtful; see the notes after them.", "structure": {"cell": {"a": 6.953, "b": 7.189, "c": 10.323}, "sites": [["Cu", "4e", 0, 0.25, 0.6187], ["Mn", "4a", 0, 0, 0], ["Nb", "4c", 0.25, 0.25, 0.25], ["S", "8h", 0, 0.0052, 0.2518], ["S", "8i", 0.2382, 0.25, 0.0104]], "relaxed_in": "r²SCAN", "starting_structure": "a calculated one from the Alexandria database"}, "values": {"anisotropy_constant_MJ_per_m3": 0.024, "anisotropy_energy_meV_per_magnetic_atom": 0.019, "easy_axis": "c", "hard_axis": "b", "direction_is_clear_of_the_k_point_error": true, "orbital_moments_μB": {"spins along c": {"Mn": 0.001}, "spins along a": {"Mn": 0.003}}}, "ground_state": {"method": "r²SCAN", "program": "dft", "energy_above_hull_meV_per_atom": 41, "magnetic_order": "antiferromagnetic"}, "notes_on_the_results": {"notes": ["In the calculated order, spins are opposed in all of the Mn–Mn pairs at 3.59 Å. The real crystal's pattern can be another.", "Spin–orbit coupling is added to the collinear state by second variation. In r²SCAN the spin moments within atomic spheres are Mn ±3.95 μB.", "The easiest direction is c. Spins along a cost 0.0191 meV per magnetic atom more, and along b, the hardest, 0.0311. The barrier between the first two is K = 0.0237 MJ/m³, to within about 0.0037 from the k-points and how they are summed.", "In meV per magnetic atom, the energy along a less that along c is made of +0.0211 from spin–orbit coupling in second variation with smearing, −0.0025 from removing the smearing and +0.0006 from the dipolar fields between the atoms (without a sample's shape). Half the change in each element's spin–orbit energy is Cu +0.0103, Mn +0.0852, Nb −0.0273, S −0.0466. That splits what two elements cause together equally between them, and would add up to the first part if second order were exact.", "Orbital moments are means over a site's atoms, projected on orthogonalised (Löwdin) atomic orbitals, in second variation, and positive where parallel to the atom's spin.", "The elements' parts nearly cancel, so second variation may be far off a self-consistent result.", "The dipolar part is summed over the spin density of the run without spin–orbit coupling. It leaves out each atom's field on itself, taking an atom to be all the points that lie nearest to it. With touching spheres as the atoms, it would be +0.0027 meV per magnetic atom, in place of +0.0006.", "In its projected form, r²SCAN sees the spin density only along the direction that is being tested, so a tilt of the spins away from that direction has no exchange field. Symmetry lets the spins cant when they lie along some of these directions. The projected form leaves out the energy of that canting, which can exceed the whole anisotropy, and reverse its sign.", "The finest k-mesh has 1,536 points. The directions' energies are summed on it by tetrahedra, which have no smearing but converge more slowly with the k-mesh. The density, the spin and orbital moments and the elements' shares have a Gaussian smearing of 0.1 eV. The PAW data and the cutoff, of 528 eV, are the defaults of the DFT code."]}, "run_times": {"this_property": ["r²SCAN single point (14 atoms, 192 k-points, spin-polarised): 36 s on 8 vCPUs (Intel Xeon).", "NumPy and SciPy, dipolar sum over the spin density: 8 s on 8 vCPUs (Intel Xeon).", "r²SCAN single point with force-theorem magnetic anisotropy, continued from the converged state (14 atoms, 192 k-points, 1,536-point k-mesh for the non-self-consistent bands, spin-polarised): 5.7 min on 8 vCPUs (Intel Xeon).", "Together these used 51 vCPU-minutes."]}}